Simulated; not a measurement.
{"material": "amorphous Al₀.₈La₀.₂O₁.₅ on GaN", "family": "amorphous insulators on GaN and silicon carbide", "design": {"channel": "GaN", "host": "Al", "guest": "La", "share": 0.2, "nitrogen": 0}, "what": "one cell of amorphous Al₀.₈La₀.₂O₁.₅", "formula": "Al37La9O69", "method": "Quenched from the melt with the learned potential PET-MAD, which also gave the vibrations, and relaxed with its cell in r²SCAN (our DFT code). The gap with vibrations is from one snapshot, so its difference from the gap at rest is noisy. A gap is at Γ. It passes over one filled level for every 20 anions, and up to as many empty ones that are spread over fewer than ten atoms. Our DFT code is version 0.2.0, and VASP is version 6.6.1, in our patched build r10. PET-MAD gives forces in two ways, as the gradient of its energy and by a quicker direct prediction, which needn't agree with it. This cell was quenched with the gradient, and the glasses in the method's own check against measurements with the direct forces. The optical permittivity is from r²SCAN in VASP.", "check_against_measurements": {"summary": "Barriers for holes were compared with 18 photoemission values from three groups, mostly of simple oxides on GaN. A change of insulator within one group's values was 0.63 eV off, against 1.03 eV for predicting no change, but among the metal oxides alone it was hardly better than predicting no change. Barriers for electrons failed the same check (1.6 eV off, no better than no change), and oxynitrides, the interface's own dipole and the other properties are unchecked.", "properties": {"barrier for holes": {"bar": "missed, with an error in a change of 0.63 eV, where 0.5 was allowed and predicting no change gives 1.03", "least_change_taken_as_resolved": "0.65 eV"}}, "failed": {"barrier for electrons": "an error in a change of 1.63 eV, against a bar of 0.50 and 1.60 for predicting no change"}}, "known_limit": "Against 12 measured cases on GaN and SiC, ten of this method's conduction edges were within about 0.8 eV, as often high as low. MgO's was about 3 eV too low, and that of an oxide of Al and Ti 1.5 eV too high. So a change in the barrier for electrons between insulators was no better than predicting none.", "caveats": ["By our own rule, a cell is partly crystallised if its cations' strongest Bragg peak is over half a perfect crystal's. Glassy ones have 0.15 to 0.4 of it, and some lie between.", "The hybrid's gaps of these glasses can miss those of real films by about 2 eV either way. Silica's is 9.9 eV against a measured 8.9 (Afanas'ev and Stesmans, 2000), and MgO's barriers on GaN are 2.3 eV for holes and 0.1 for electrons, against a measured 1.2 and 2.8 (Supardan and colleagues, 2019)."], "quench_ps": 13.8, "partly_crystallised": false, "density_g_cm3": 3.81, "optical_permittivity_zz": 2.961, "gap_ev": {"r2scan": 4.172, "hse06": 5.242, "dielectric_dependent_pbe0": 6.819, "dielectric_dependent_pbe0_with_vibrations": 6.611}, "cations": {"Al": {"anions_around": 4.351, "median_bond_angstrom": 1.795}, "La": {"anions_around": 7.333, "median_bond_angstrom": 2.524}}, "largest_force_left_ev_angstrom": 0.049, "structure_from_learned_potential": {"lattice_angstrom": [[11.375, 0.0, 0.0], [0.0, 11.375, 0.0], [0.0, 0.0, 11.375]], "sites_fractional": [["La", 0.5064, 0.0833, 0.5557], ["Al", 0.8506, 0.1287, 0.1549], ["Al", 0.8371, 0.4412, 0.9219], ["Al", 0.8493, 0.5353, 0.4119], ["Al", 0.72, 0.9271, 0.8408], ["O", 0.5758, 0.0711, 0.1357], ["O", 0.5583, 0.4161, 0.4451], ["O", 0.4531, 0.8987, 0.1889], ["Al", 0.9621, 0.7716, 0.5059], ["La", 0.6012, 0.2113, 0.9959], ["O", 0.393, 0.1854, 0.9663], ["O", 0.2215, 0.9525, 0.3167], ["Al", 0.5314, 0.9509, 0.0402], ["O", 0.0101, 0.2334, 0.9147], ["O", 0.4759, 0.5026, 0.2713], ["O", 0.303, 0.715, 0.3954], ["O", 0.61, 0.0074, 0.9136], ["O", 0.4213, 0.2541, 0.6323], ["O", 0.2711, 0.1013, 0.528], ["Al", 0.8875, 0.8841, 0.2604], ["O", 0.2689, 0.4261, 0.6077], ["Al", 0.5328, 0.4818, 0.1273], ["Al", 0.685, 0.3345, 0.4815], ["Al", 0.1362, 0.2258, 0.8201], ["O", 0.8194, 0.2614, 0.2365], ["O", 0.8271, 0.7555, 0.1908], ["La", 0.994, 0.6266, 0.1246], ["O", 0.3613, 0.5266, 0.7951], ["O", 0.8054, 0.5838, 0.9731], ["Al", 0.0358, 0.2869, 0.0858], ["O", 0.0036, 0.1437, 0.1407], ["Al", 0.2807, 0.6171, 0.2695], ["Al", 0.7642, 0.0742, 0.4144], ["O", 0.3978, 0.0166, 0.7374], ["O", 0.8021, 0.1391, 0.0106], ["O", 0.4725, 0.8715, 0.5344], ["O", 0.8176, 0.023, 0.2593], ["Al", 0.112, 0.0514, 0.2115], ["O", 0.1747, 0.1722, 0.2962], ["Al", 0.6793, 0.6901, 0.9787], ["O", 0.6347, 0.9744, 0.3758], ["Al", 0.8785, 0.9823, 0.6513], ["O", 0.8379, 0.0264, 0.7998], ["Al", 0.1587, 0.3302, 0.3417], ["Al", 0.2732, 0.2679, 0.5748], ["O", 0.8781, 0.4799, 0.7763], ["O", 0.4296, 0.0903, 0.3543], ["O", 0.6621, 0.1908, 0.4465], ["O", 0.1034, 0.8242, 0.4912], ["Al", 0.9301, 0.2859, 0.3597], ["Al", 0.7204, 0.6578, 0.2487], ["O", 0.3033, 0.3002, 0.4179], ["O", 0.6554, 0.3871, 0.1055], ["O", 0.0129, 0.0441, 0.6162], ["O", 0.1989, 0.0855, 0.8417], ["O", 0.0568, 0.3061, 0.4612], ["Al", 0.5282, 0.0109, 0.272], ["La", 0.67, 0.8194, 0.5084], ["O", 0.7675, 0.3077, 0.865], ["O", 0.2499, 0.4649, 0.2877], ["O", 0.901, 0.2344, 0.6927], ["O", 0.7619, 0.0042, 0.5564], ["O", 0.5636, 0.6344, 0.8847], ["O", 0.6867, 0.3713, 0.6326], ["O", 0.3716, 0.6813, 0.1599], ["La", 0.2561, 0.8549, 0.09], ["O", 0.5807, 0.7195, 0.3086], ["O", 0.1707, 0.5381, 0.0195], ["Al", 0.8107, 0.3538, 0.7157], ["Al", 0.3103, 0.1949, 0.1022], ["Al", 0.3476, 0.0684, 0.8747], ["O", 0.8676, 0.8377, 0.4053], ["O", 0.0602, 0.7375, 0.9602], ["O", 0.4142, 0.4716, 0.0199], ["O", 0.8279, 0.3864, 0.4359], ["O", 0.235, 0.0583, 0.1095], ["O", 0.9099, 0.8244, 0.6468], ["Al", 0.0044, 0.197, 0.5737], ["Al", 0.4208, 0.5932, 0.9176], ["Al", 0.3829, 0.745, 0.5254], ["Al", 0.5089, 0.7508, 0.1751], ["O", 0.5852, 0.805, 0.045], ["O", 0.6498, 0.8666, 0.7157], ["O", 0.4881, 0.6282, 0.5255], ["La", 0.4813, 0.4426, 0.6471], ["O", 0.0296, 0.9152, 0.2058], ["O", 0.4075, 0.2853, 0.1855], ["O", 0.7741, 0.7958, 0.9036], ["O", 0.3923, 0.9431, 0.9604], ["O", 0.1232, 0.59, 0.7773], ["O", 0.9023, 0.1562, 0.4405], ["O", 0.305, 0.7748, 0.6554], ["Al", 0.5555, 0.5693, 0.3976], ["Al", 0.1759, 0.6487, 0.9088], ["Al", 0.3869, 0.3751, 0.3098], ["Al", 0.2226, 0.4771, 0.7413], ["O", 0.3169, 0.7118, 0.9259], ["O", 0.1488, 0.7058, 0.2425], ["O", 0.1392, 0.2348, 0.6638], ["O", 0.2135, 0.3615, 0.8511], ["O", 0.8313, 0.5288, 0.2452], ["O", 0.7122, 0.6036, 0.4093], ["O", 0.6232, 0.6132, 0.1237], ["Al", 0.178, 0.8107, 0.3614], ["Al", 0.2595, 0.4151, 0.9934], ["O", 0.9448, 0.62, 0.4889], ["O", 0.0303, 0.354, 0.2452], ["Al", 0.8715, 0.1714, 0.8686], ["La", 0.4614, 0.8273, 0.778], ["Al", 0.7988, 0.3958, 0.1661], ["Al", 0.2803, 0.0891, 0.3753], ["La", 0.1948, 0.9608, 0.6502], ["La", 0.9217, 0.6846, 0.7999], ["O", 0.9131, 0.3956, 0.0528], ["O", 0.1941, 0.2995, 0.0728]]}, "structure_after_r2scan": {"lattice_angstrom": [[11.23, -0.258, -0.008], [-0.258, 11.394, -0.284], [-0.008, -0.284, 11.431]], "sites_fractional": [["La", 0.5032, 0.085, 0.5539], ["Al", 0.8413, 0.1258, 0.1505], ["Al", 0.8386, 0.4411, 0.9228], ["Al", 0.8471, 0.5387, 0.4092], ["Al", 0.7276, 0.9176, 0.8409], ["O", 0.5838, 0.0712, 0.1359], ["O", 0.5435, 0.4121, 0.4381], ["O", 0.459, 0.896, 0.1865], ["Al", 0.9614, 0.7787, 0.505], ["La", 0.6012, 0.2053, 0.9927], ["O", 0.3915, 0.191, 0.9668], ["O", 0.2389, 0.9357, 0.3167], ["Al", 0.5346, 0.944, 0.0418], ["O", 0.0095, 0.2371, 0.9115], ["O", 0.4741, 0.5098, 0.2731], ["O", 0.3035, 0.7053, 0.4024], ["O", 0.6124, 0.9907, 0.9129], ["O", 0.4282, 0.2605, 0.6355], ["O", 0.2771, 0.0974, 0.5266], ["Al", 0.8887, 0.8866, 0.2581], ["O", 0.2768, 0.4253, 0.6078], ["Al", 0.5254, 0.4703, 0.1302], ["Al", 0.6759, 0.3379, 0.4757], ["Al", 0.1348, 0.2245, 0.8157], ["O", 0.8152, 0.2601, 0.2327], ["O", 0.8245, 0.7553, 0.1871], ["La", 0.9896, 0.6345, 0.1171], ["O", 0.3585, 0.532, 0.7994], ["O", 0.8111, 0.5846, 0.9757], ["Al", 0.034, 0.2899, 0.0852], ["O", 0.9966, 0.1442, 0.1272], ["Al", 0.2798, 0.6085, 0.2724], ["Al", 0.7607, 0.0752, 0.4147], ["O", 0.3966, 0.0194, 0.7438], ["O", 0.7978, 0.1416, 0.0061], ["O", 0.4695, 0.8731, 0.5401], ["O", 0.8173, 0.0212, 0.2546], ["Al", 0.1007, 0.0606, 0.1967], ["O", 0.159, 0.1594, 0.309], ["Al", 0.6847, 0.6872, 0.9791], ["O", 0.631, 0.9745, 0.375], ["Al", 0.8773, 0.9868, 0.6487], ["O", 0.8389, 0.0274, 0.798], ["Al", 0.1594, 0.3275, 0.3479], ["Al", 0.2798, 0.2668, 0.5748], ["O", 0.8775, 0.4789, 0.7787], ["O", 0.4297, 0.0965, 0.3491], ["O", 0.6592, 0.1912, 0.4441], ["O", 0.1085, 0.826, 0.4931], ["Al", 0.9268, 0.2887, 0.3598], ["Al", 0.7188, 0.6552, 0.2469], ["O", 0.3033, 0.2919, 0.4184], ["O", 0.6542, 0.3847, 0.1046], ["O", 0.0125, 0.0475, 0.6053], ["O", 0.1925, 0.0863, 0.8404], ["O", 0.0535, 0.3153, 0.4652], ["Al", 0.5303, 0.0159, 0.2706], ["La", 0.6667, 0.8212, 0.5059], ["O", 0.7651, 0.3045, 0.8602], ["O", 0.2541, 0.4581, 0.3012], ["O", 0.899, 0.2351, 0.6862], ["O", 0.7579, 0.01, 0.5572], ["O", 0.5721, 0.6255, 0.8783], ["O", 0.6862, 0.377, 0.6274], ["O", 0.3673, 0.6788, 0.1658], ["La", 0.2574, 0.8553, 0.1037], ["O", 0.584, 0.7224, 0.3098], ["O", 0.1671, 0.5395, 0.0176], ["Al", 0.8086, 0.351, 0.7116], ["Al", 0.3132, 0.2058, 0.1023], ["Al", 0.3404, 0.0664, 0.8812], ["O", 0.8727, 0.842, 0.4022], ["O", 0.0695, 0.7402, 0.9581], ["O", 0.4121, 0.4724, 0.0179], ["O", 0.821, 0.3902, 0.4283], ["O", 0.2365, 0.0672, 0.1144], ["O", 0.9101, 0.8311, 0.6464], ["Al", 0.0034, 0.1996, 0.5678], ["Al", 0.4273, 0.5958, 0.9234], ["Al", 0.3799, 0.7421, 0.5334], ["Al", 0.5108, 0.7463, 0.176], ["O", 0.5864, 0.7986, 0.045], ["O", 0.6557, 0.8522, 0.7151], ["O", 0.4909, 0.633, 0.5305], ["La", 0.4858, 0.4551, 0.6558], ["O", 0.031, 0.9175, 0.1969], ["O", 0.4171, 0.2978, 0.1871], ["O", 0.7834, 0.7931, 0.9046], ["O", 0.3898, 0.9484, 0.9658], ["O", 0.1227, 0.5842, 0.7778], ["O", 0.8995, 0.1595, 0.4364], ["O", 0.3002, 0.7739, 0.6615], ["Al", 0.5515, 0.5735, 0.3988], ["Al", 0.1819, 0.6472, 0.9092], ["Al", 0.3987, 0.3752, 0.3263], ["Al", 0.2209, 0.4732, 0.74], ["O", 0.3261, 0.7133, 0.9342], ["O", 0.1461, 0.6964, 0.2492], ["O", 0.1427, 0.2347, 0.6605], ["O", 0.2138, 0.3616, 0.8491], ["O", 0.832, 0.5312, 0.2451], ["O", 0.7087, 0.6024, 0.4077], ["O", 0.619, 0.6084, 0.1218], ["Al", 0.1874, 0.802, 0.3674], ["Al", 0.2559, 0.4189, 0.9918], ["O", 0.9398, 0.6267, 0.4954], ["O", 0.0321, 0.3473, 0.2476], ["Al", 0.8682, 0.1735, 0.8674], ["La", 0.4613, 0.8322, 0.7824], ["Al", 0.7987, 0.3933, 0.1666], ["Al", 0.2775, 0.0831, 0.3719], ["La", 0.1939, 0.9633, 0.6494], ["La", 0.927, 0.6841, 0.7928], ["O", 0.9132, 0.3973, 0.0534], ["O", 0.1956, 0.3038, 0.0739]]}, "run_times": ["r²SCAN and HSE06 on the channel's crystal in our DFT code (4 atoms): 11 s on 16 vCPUs (Intel Xeon).", "melt and quench of the insulator on the channel with PET-MAD, 10 runs (302 atoms): 1,534 to 2,166 s each on 16 vCPUs (AMD EPYC, Intel Xeon).", "r²SCAN relaxation of the stack in our DFT code, 10 runs (392 atoms): 335 to 728 s each on 16 vCPUs (AMD EPYC, Intel Xeon).", "melt, quench and vibrations of the glass with PET-MAD, on its energy's gradient, 6 runs (115 atoms): 4,424 to 4,764 s each on 4 vCPUs (AMD EPYC).", "r²SCAN relaxation of the glass in our DFT code, 6 runs (115 atoms): 152 to 346 s each on 16 vCPUs (Intel Xeon).", "levels of the glass in our DFT code, once with HSE06 and twice with dielectric-dependent PBE0, 6 runs (115 atoms): 181 to 581 s each on 16 vCPUs (AMD EPYC, Intel Xeon)."]}